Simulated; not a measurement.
{"series": "Wet etching of SiF₃–NHSiH₃, with 3 further water molecules", "what_changes": "the etchant", "about": "These values are gathered from the members' own records, and the series may have further members that aren't given here. A pair of members is compared in the methods that have both. The methods disagree on it if two put it in opposite orders, each by more than any stated margin, and it's otherwise too close to tell if one is within that margin. Signs are counted likewise. A percentage is null where the mean size is within the margin. Agreement between methods doesn't show that they're right.", "quantities": [{"quantity": "the free-energy barrier at 25 °C, in kJ/mol, as the largest rise from the separate reactants, their complex or an intermediate", "methods_and_checks": ["Each cluster is a free molecule, whose name gives the bond that breaks after a dash, or as atoms 1 and 2 of its SMILES, and one step's rate isn't a film's etch rate. The functionals' values are def2-TZVPD single points by PySCF 2.15.1, in SMD water unless another continuum is named, on B3LYP-D4's structures, which a learned potential proposed, and with B3LYP-D4's vibrations. Any CCSD(T) is Psi4 1.11's DLPNO, with MP2's correction to the basis limit and ωB97M-V's solvation. The separate reactants are the cluster alone, and the etchant with its waters, each at 1 mol/L but for water, which is pure. Every method's barrier is along the path whose top is the lowest found by ωB97M-V, though it may start from a minimum beside that path, and every method's highest free energy is on that same path, which needn't be the lowest by the other methods. These calculations missed their check against measurements. ωB97M-V's barriers are 13 kJ/mol (17%) off on average for molecules in water, and order 49 of 53 clearly different pairs rightly, but its differences are about as far off as the measured ones are large. Against films' etch rates it's 27 kJ/mol (30%) off for Si, Ge and their compounds, and 44 (54%) too low for metals' oxides. It orders only 24 of 35 clear pairs of films rightly, and wrongly makes nitride faster than silica in dilute HF, and Ge slower than Si in H₂O₂.", {"for": ["OH⁻", "H₃O⁺ (hydrolysis)", "water, helped by HF", "water, helped by H₂PO₄⁻", "water, helped by H₂SO₄", "water, helped by NH₃", "water, helped by NH₄⁺", "water, helped by ethylenediamine", "OH⁻ with N(CH₃)₄⁺", "water, helped by acetic acid"], "about": "Water's own path also runs in such a bath, so a barrier above water's doesn't mean that this etchant slows the step."}, {"for": ["two HF", "HF with H₃O⁺", "F⁻ with NH₄⁺", "HF₂⁻ with NH₄⁺", "HF with HCl", "HF with acetic acid", "HF with H₃PO₄", "H₃PO₄ with H₃O⁺", "H₂SO₄", "water, helped by H₂SO₄", "HCl", "OH⁻ with N(CH₃)₄⁺"], "about": "The etchant's parts start together, and the cost of bringing them together from a dilute bath is left out."}], "members": [{"member": "water", "note": "Associative.", "ωB97M-V": 25.3, "PBE0-D3(BJ)": 29.3, "r²SCAN-D4": 23.8, "LC-ωPBE-D3(BJ)": 29.0, "CCSD(T)": 30.8, "ωB97M-V in C-PCM": 31.2}, {"member": "OH⁻", "note": "Associative.", "ωB97M-V": 64.4, "PBE0-D3(BJ)": 54.5, "r²SCAN-D4": 49.5, "LC-ωPBE-D3(BJ)": 58.1, "CCSD(T)": 66.5, "ωB97M-V in C-PCM": 61.2}, {"member": "H₃O⁺ (hydrolysis)", "note": "Associative. Its record lists a doubt.", "ωB97M-V": 52.9, "PBE0-D3(BJ)": 54.7, "r²SCAN-D4": 49.0, "LC-ωPBE-D3(BJ)": 55.9, "CCSD(T)": 62.2, "ωB97M-V in C-PCM": 72.3}, {"member": "HF", "note": "Associative.", "ωB97M-V": 45.7, "PBE0-D3(BJ)": 41.4, "r²SCAN-D4": 40.6, "LC-ωPBE-D3(BJ)": 47.4, "CCSD(T)": 47.2, "ωB97M-V in C-PCM": 54.7}, {"member": "F⁻", "note": "Associative. Its record lists a doubt.", "ωB97M-V": 49.8, "PBE0-D3(BJ)": 45.1, "r²SCAN-D4": 34.0, "LC-ωPBE-D3(BJ)": 44.9, "CCSD(T)": 58.1}, {"member": "HF₂⁻", "note": "Associative. Its record lists a doubt.", "ωB97M-V": 33.2, "PBE0-D3(BJ)": 33.0, "r²SCAN-D4": 28.5, "LC-ωPBE-D3(BJ)": 37.3, "CCSD(T)": 39.1, "ωB97M-V in C-PCM": 34.3}, {"member": "two HF", "note": "Associative. Its zero leaves out the coming together of HF and HF from a dilute bath, whose free energy is +4 kJ/mol by ωB97M-V at 1 mol/L, from three waters round each. Its record lists a doubt.", "ωB97M-V": 41.6, "PBE0-D3(BJ)": 39.5, "r²SCAN-D4": 42.3, "LC-ωPBE-D3(BJ)": 43.2, "CCSD(T)": 38.9, "ωB97M-V in C-PCM": 46.6}, {"member": "H₂F₃⁻", "note": "Associative.", "ωB97M-V": 38.1, "PBE0-D3(BJ)": 37.0, "r²SCAN-D4": 38.2, "LC-ωPBE-D3(BJ)": 43.0, "ωB97M-V in C-PCM": 36.9}, {"member": "HF with H₃O⁺", "note": "Associative. Its zero leaves out the coming together of HF and H₃O⁺ from a dilute bath, whose free energy is +21 kJ/mol by ωB97M-V at 1 mol/L, from three waters round each. Its record lists a doubt.", "ωB97M-V": 54.8, "PBE0-D3(BJ)": 54.5, "r²SCAN-D4": 54.9, "LC-ωPBE-D3(BJ)": 64.4, "CCSD(T)": 43.8, "ωB97M-V in C-PCM": 51.9}, {"member": "F⁻ with NH₄⁺", "note": "Associative. Its zero leaves out the coming together of F⁻ and NH₄⁺ from a dilute bath, whose free energy is −6 kJ/mol by ωB97M-V at 1 mol/L, from three waters round each.", "ωB97M-V": 37.3, "PBE0-D3(BJ)": 42.2, "r²SCAN-D4": 38.6, "LC-ωPBE-D3(BJ)": 39.8, "CCSD(T)": 43.3, "ωB97M-V in C-PCM": 35.6}, {"member": "HF₂⁻ with NH₄⁺", "note": "Associative. Its zero leaves out the coming together of HF₂⁻ and NH₄⁺ from a dilute bath, whose free energy is +11 kJ/mol by ωB97M-V at 1 mol/L, from three waters round each. Its record lists a doubt.", "ωB97M-V": 33.6, "PBE0-D3(BJ)": 32.1, "r²SCAN-D4": 34.2, "LC-ωPBE-D3(BJ)": 37.6, "ωB97M-V in C-PCM": 37.5}, {"member": "HF with HCl", "note": "Associative. Its zero leaves out the coming together of Cl⁻, H₃O⁺ and HF from a dilute bath, whose free energy is +45 kJ/mol by ωB97M-V at 1 mol/L, from three waters round each.", "ωB97M-V": 61.7, "PBE0-D3(BJ)": 59.3, "r²SCAN-D4": 58.8, "LC-ωPBE-D3(BJ)": 65.8, "CCSD(T)": 61.4, "ωB97M-V in C-PCM": 66.7}, {"member": "HF with acetic acid", "note": "Associative. Its zero leaves out the coming together of C₂H₄O₂ and HF from a dilute bath, whose free energy is +5 kJ/mol by ωB97M-V at 1 mol/L, from three waters round each.", "ωB97M-V": 42.8, "PBE0-D3(BJ)": 39.5, "r²SCAN-D4": 36.9, "LC-ωPBE-D3(BJ)": 45.0, "ωB97M-V in C-PCM": 47.1}, {"member": "HF with H₃PO₄", "note": "Associative. Its zero leaves out the coming together of HF and H₃PO₄ from a dilute bath, whose free energy is +3 kJ/mol by ωB97M-V at 1 mol/L, from three waters round each. Its record lists a doubt.", "ωB97M-V": 54.6, "PBE0-D3(BJ)": 52.1, "r²SCAN-D4": 51.1, "LC-ωPBE-D3(BJ)": 58.9, "ωB97M-V in C-PCM": 56.7}, {"member": "water, helped by HF", "note": "Associative. Its record lists a doubt.", "PBE0-D3(BJ)": 30.1, "r²SCAN-D4": 26.9, "LC-ωPBE-D3(BJ)": 30.8, "CCSD(T)": 39.0, "ωB97M-V in C-PCM": 36.1}, {"member": "H₃PO₄", "note": "Associative.", "ωB97M-V": 43.8, "PBE0-D3(BJ)": 42.0, "r²SCAN-D4": 38.8, "LC-ωPBE-D3(BJ)": 47.2, "CCSD(T)": 43.4, "ωB97M-V in C-PCM": 44.0}, {"member": "H₂PO₄⁻", "note": "Associative.", "ωB97M-V": 39.2, "PBE0-D3(BJ)": 37.8, "r²SCAN-D4": 34.7, "LC-ωPBE-D3(BJ)": 41.4}, {"member": "H₃PO₄ with H₃O⁺", "note": "Associative. Its zero leaves out the coming together of H₃PO₄ and H₃O⁺ from a dilute bath, whose free energy is +10 kJ/mol by ωB97M-V at 1 mol/L, from three waters round each.", "ωB97M-V": 53.8, "PBE0-D3(BJ)": 54.6, "r²SCAN-D4": 53.1, "LC-ωPBE-D3(BJ)": 59.1, "ωB97M-V in C-PCM": 71.5}, {"member": "water, helped by H₂PO₄⁻", "note": "Associative.", "PBE0-D3(BJ)": 43.5, "r²SCAN-D4": 44.6, "LC-ωPBE-D3(BJ)": 51.1, "ωB97M-V in C-PCM": 47.2}, {"member": "H₂SO₄", "note": "Associative. Its zero leaves out the coming together of HSO₄⁻ and H₃O⁺ from a dilute bath, whose free energy is +21 kJ/mol by ωB97M-V at 1 mol/L, from three waters round each. Its record lists a doubt.", "PBE0-D3(BJ)": 49.9, "r²SCAN-D4": 50.3, "LC-ωPBE-D3(BJ)": 62.0, "ωB97M-V in C-PCM": 57.1}, {"member": "water, helped by H₂SO₄", "note": "Associative. Its zero leaves out the coming together of HSO₄⁻ and H₃O⁺ from a dilute bath, whose free energy is +13 kJ/mol by ωB97M-V at 1 mol/L, from three waters round each. Its record lists a doubt.", "ωB97M-V": 48.2, "PBE0-D3(BJ)": 38.7, "r²SCAN-D4": 42.7, "LC-ωPBE-D3(BJ)": 51.7, "ωB97M-V in C-PCM": 51.6}, {"member": "HCl", "note": "Associative. Its zero leaves out the coming together of Cl⁻ and H₃O⁺ from a dilute bath, whose free energy is +22 kJ/mol by ωB97M-V at 1 mol/L, from three waters round each.", "ωB97M-V": 63.8, "PBE0-D3(BJ)": 63.8, "r²SCAN-D4": 65.6, "CCSD(T)": 61.6, "ωB97M-V in C-PCM": 72.1}, {"member": "NH₃", "note": "Associative.", "ωB97M-V": 48.9, "PBE0-D3(BJ)": 54.6, "r²SCAN-D4": 53.1, "LC-ωPBE-D3(BJ)": 53.3, "CCSD(T)": 49.0, "ωB97M-V in C-PCM": 46.6}, {"member": "water, helped by NH₃", "note": "Associative. Its record lists a doubt.", "ωB97M-V": 33.7, "PBE0-D3(BJ)": 28.3, "r²SCAN-D4": 25.8, "LC-ωPBE-D3(BJ)": 31.2, "ωB97M-V in C-PCM": 33.3}, {"member": "water, helped by NH₄⁺", "note": "Associative.", "ωB97M-V": 40.0, "PBE0-D3(BJ)": 39.6, "r²SCAN-D4": 32.0, "LC-ωPBE-D3(BJ)": 43.9, "ωB97M-V in C-PCM": 52.6}, {"member": "water, helped by ethylenediamine", "note": "Associative. Its record lists a doubt.", "ωB97M-V": 49.2, "PBE0-D3(BJ)": 40.3, "r²SCAN-D4": 41.3, "LC-ωPBE-D3(BJ)": 47.0, "ωB97M-V in C-PCM": 43.0}, {"member": "OH⁻ with N(CH₃)₄⁺", "note": "Associative. Its zero leaves out the coming together of C₄H₁₂N⁺ and OH⁻ from a dilute bath, whose free energy is +6 kJ/mol by ωB97M-V at 1 mol/L, from three waters round each.", "ωB97M-V": 63.3, "PBE0-D3(BJ)": 54.3, "r²SCAN-D4": 47.5, "LC-ωPBE-D3(BJ)": 59.7, "ωB97M-V in C-PCM": 65.9}, {"member": "NH₂O⁻", "note": "Associative.", "ωB97M-V": 37.6, "PBE0-D3(BJ)": 43.5, "r²SCAN-D4": 41.4, "LC-ωPBE-D3(BJ)": 40.5, "CCSD(T)": 44.3, "ωB97M-V in C-PCM": 34.9}, {"member": "NH₂OH, by its O", "note": "Associative. Its record lists a doubt.", "ωB97M-V": 34.3, "PBE0-D3(BJ)": 42.2, "r²SCAN-D4": 38.8, "LC-ωPBE-D3(BJ)": 39.5, "CCSD(T)": 39.2, "ωB97M-V in C-PCM": 38.7}, {"member": "acetic acid", "note": "Associative. Its record lists a doubt.", "ωB97M-V": 45.4, "PBE0-D3(BJ)": 43.2, "r²SCAN-D4": 41.1, "LC-ωPBE-D3(BJ)": 48.6, "ωB97M-V in C-PCM": 49.8}, {"member": "water, helped by acetic acid", "note": "Associative. Its record lists a doubt.", "ωB97M-V": 31.2, "PBE0-D3(BJ)": 32.7, "r²SCAN-D4": 29.7, "LC-ωPBE-D3(BJ)": 35.1, "ωB97M-V in C-PCM": 41.6}]}, {"quantity": "the path's highest free energy above the separate reactants at 25 °C, in kJ/mol", "methods_and_checks": ["Each cluster is a free molecule, whose name gives the bond that breaks after a dash, or as atoms 1 and 2 of its SMILES, and one step's rate isn't a film's etch rate. The functionals' values are def2-TZVPD single points by PySCF 2.15.1, in SMD water unless another continuum is named, on B3LYP-D4's structures, which a learned potential proposed, and with B3LYP-D4's vibrations. Any CCSD(T) is Psi4 1.11's DLPNO, with MP2's correction to the basis limit and ωB97M-V's solvation. The separate reactants are the cluster alone, and the etchant with its waters, each at 1 mol/L but for water, which is pure. Every method's barrier is along the path whose top is the lowest found by ωB97M-V, though it may start from a minimum beside that path, and every method's highest free energy is on that same path, which needn't be the lowest by the other methods. These calculations missed their check against measurements. ωB97M-V's barriers are 13 kJ/mol (17%) off on average for molecules in water, and order 49 of 53 clearly different pairs rightly, but its differences are about as far off as the measured ones are large. Against films' etch rates it's 27 kJ/mol (30%) off for Si, Ge and their compounds, and 44 (54%) too low for metals' oxides. It orders only 24 of 35 clear pairs of films rightly, and wrongly makes nitride faster than silica in dilute HF, and Ge slower than Si in H₂O₂.", {"for": ["OH⁻", "H₃O⁺ (hydrolysis)", "water, helped by HF", "water, helped by H₂PO₄⁻", "water, helped by H₂SO₄", "water, helped by NH₃", "water, helped by NH₄⁺", "water, helped by ethylenediamine", "OH⁻ with N(CH₃)₄⁺", "water, helped by acetic acid"], "about": "Water's own path also runs in such a bath, so a barrier above water's doesn't mean that this etchant slows the step."}, {"for": ["two HF", "HF with H₃O⁺", "F⁻ with NH₄⁺", "HF₂⁻ with NH₄⁺", "HF with HCl", "HF with acetic acid", "HF with H₃PO₄", "H₃PO₄ with H₃O⁺", "H₂SO₄", "water, helped by H₂SO₄", "HCl", "OH⁻ with N(CH₃)₄⁺"], "about": "The etchant's parts start together, and the cost of bringing them together from a dilute bath is left out."}], "members": [{"member": "water", "ωB97M-V": 25.3, "PBE0-D3(BJ)": 29.3, "r²SCAN-D4": 23.8, "LC-ωPBE-D3(BJ)": 29.0, "CCSD(T)": 30.8, "ωB97M-V in C-PCM": 31.2}, {"member": "OH⁻", "ωB97M-V": 34.0, "PBE0-D3(BJ)": 36.1, "r²SCAN-D4": 29.0, "LC-ωPBE-D3(BJ)": 41.0, "CCSD(T)": 37.4, "ωB97M-V in C-PCM": 27.2}, {"member": "H₃O⁺ (hydrolysis)", "ωB97M-V": 52.9, "PBE0-D3(BJ)": 54.7, "r²SCAN-D4": 49.0, "LC-ωPBE-D3(BJ)": 55.9, "CCSD(T)": 62.2, "ωB97M-V in C-PCM": 72.3}, {"member": "HF", "ωB97M-V": 33.0, "PBE0-D3(BJ)": 34.3, "r²SCAN-D4": 27.2, "LC-ωPBE-D3(BJ)": 34.9, "CCSD(T)": 41.8, "ωB97M-V in C-PCM": 37.8}, {"member": "F⁻", "ωB97M-V": 21.0, "PBE0-D3(BJ)": 21.3, "r²SCAN-D4": 16.4, "LC-ωPBE-D3(BJ)": 23.7, "CCSD(T)": 29.3, "ωB97M-V in C-PCM": 23.9}, {"member": "HF₂⁻", "ωB97M-V": 33.2, "PBE0-D3(BJ)": 33.0, "r²SCAN-D4": 27.9, "LC-ωPBE-D3(BJ)": 37.3, "CCSD(T)": 39.1, "ωB97M-V in C-PCM": 34.3}, {"member": "two HF", "PBE0-D3(BJ)": 32.3, "r²SCAN-D4": 22.8, "LC-ωPBE-D3(BJ)": 32.2, "CCSD(T)": 38.9, "ωB97M-V in C-PCM": 43.5}, {"member": "H₂F₃⁻", "ωB97M-V": 27.8, "PBE0-D3(BJ)": 33.4, "r²SCAN-D4": 22.4, "LC-ωPBE-D3(BJ)": 33.3, "ωB97M-V in C-PCM": 36.9}, {"member": "HF with H₃O⁺", "ωB97M-V": 34.1, "PBE0-D3(BJ)": 39.4, "r²SCAN-D4": 31.7, "LC-ωPBE-D3(BJ)": 39.3, "CCSD(T)": 39.2, "ωB97M-V in C-PCM": 51.9}, {"member": "F⁻ with NH₄⁺", "ωB97M-V": 30.0, "PBE0-D3(BJ)": 29.8, "r²SCAN-D4": 24.8, "LC-ωPBE-D3(BJ)": 33.9, "CCSD(T)": 34.4, "ωB97M-V in C-PCM": 29.3}, {"member": "HF₂⁻ with NH₄⁺", "ωB97M-V": 29.9, "PBE0-D3(BJ)": 27.6, "r²SCAN-D4": 27.4, "LC-ωPBE-D3(BJ)": 27.6, "ωB97M-V in C-PCM": 34.4}, {"member": "HF with HCl", "ωB97M-V": 33.0, "PBE0-D3(BJ)": 39.5, "r²SCAN-D4": 31.5, "LC-ωPBE-D3(BJ)": 38.0, "CCSD(T)": 36.2, "ωB97M-V in C-PCM": 40.6}, {"member": "HF with acetic acid", "ωB97M-V": 30.8, "PBE0-D3(BJ)": 34.3, "r²SCAN-D4": 25.4, "LC-ωPBE-D3(BJ)": 33.0, "ωB97M-V in C-PCM": 47.1}, {"member": "HF with H₃PO₄", "ωB97M-V": 34.3, "PBE0-D3(BJ)": 31.6, "r²SCAN-D4": 22.7, "LC-ωPBE-D3(BJ)": 31.3}, {"member": "water, helped by HF", "PBE0-D3(BJ)": 30.1, "r²SCAN-D4": 26.9, "LC-ωPBE-D3(BJ)": 30.8, "CCSD(T)": 39.0, "ωB97M-V in C-PCM": 36.1}, {"member": "H₃PO₄", "ωB97M-V": 29.7, "PBE0-D3(BJ)": 31.4, "r²SCAN-D4": 25.7, "LC-ωPBE-D3(BJ)": 32.9, "CCSD(T)": 39.4, "ωB97M-V in C-PCM": 34.5}, {"member": "H₂PO₄⁻", "ωB97M-V": 22.8, "PBE0-D3(BJ)": 22.0, "r²SCAN-D4": 20.7, "LC-ωPBE-D3(BJ)": 22.8, "ωB97M-V in C-PCM": 26.5}, {"member": "H₃PO₄ with H₃O⁺", "ωB97M-V": 46.0, "PBE0-D3(BJ)": 42.3, "r²SCAN-D4": 40.0, "LC-ωPBE-D3(BJ)": 45.4, "ωB97M-V in C-PCM": 71.5}, {"member": "water, helped by H₂PO₄⁻", "ωB97M-V": 24.4, "PBE0-D3(BJ)": 21.5, "r²SCAN-D4": 14.2, "LC-ωPBE-D3(BJ)": 18.5, "ωB97M-V in C-PCM": 26.4}, {"member": "H₂SO₄", "ωB97M-V": 40.6, "PBE0-D3(BJ)": 43.8, "r²SCAN-D4": 40.0, "LC-ωPBE-D3(BJ)": 43.9, "ωB97M-V in C-PCM": 41.2}, {"member": "water, helped by H₂SO₄", "ωB97M-V": 39.3, "PBE0-D3(BJ)": 38.7, "r²SCAN-D4": 33.0, "LC-ωPBE-D3(BJ)": 35.6, "ωB97M-V in C-PCM": 51.6}, {"member": "HCl", "ωB97M-V": 39.8, "PBE0-D3(BJ)": 49.2, "r²SCAN-D4": 42.5, "CCSD(T)": 47.1, "ωB97M-V in C-PCM": 47.4}, {"member": "NH₃", "ωB97M-V": 28.2, "PBE0-D3(BJ)": 30.0, "r²SCAN-D4": 25.7, "LC-ωPBE-D3(BJ)": 30.9, "CCSD(T)": 31.1, "ωB97M-V in C-PCM": 28.8}, {"member": "water, helped by NH₃", "ωB97M-V": 26.6, "PBE0-D3(BJ)": 28.3, "r²SCAN-D4": 24.4, "LC-ωPBE-D3(BJ)": 28.6, "ωB97M-V in C-PCM": 33.3}, {"member": "water, helped by NH₄⁺", "ωB97M-V": 40.0, "PBE0-D3(BJ)": 39.6, "r²SCAN-D4": 32.0, "LC-ωPBE-D3(BJ)": 43.9, "ωB97M-V in C-PCM": 52.6}, {"member": "water, helped by ethylenediamine", "ωB97M-V": 22.8, "PBE0-D3(BJ)": 21.6, "r²SCAN-D4": 19.9, "LC-ωPBE-D3(BJ)": 22.5, "ωB97M-V in C-PCM": 24.1}, {"member": "OH⁻ with N(CH₃)₄⁺", "ωB97M-V": 17.4, "PBE0-D3(BJ)": 19.1, "r²SCAN-D4": 14.9, "LC-ωPBE-D3(BJ)": 21.3, "ωB97M-V in C-PCM": 13.0}, {"member": "NH₂O⁻", "ωB97M-V": 22.2, "PBE0-D3(BJ)": 21.5, "r²SCAN-D4": 21.2, "LC-ωPBE-D3(BJ)": 27.2, "CCSD(T)": 27.8, "ωB97M-V in C-PCM": 16.1}, {"member": "NH₂OH, by its O", "ωB97M-V": 26.8, "PBE0-D3(BJ)": 26.3, "r²SCAN-D4": 23.2, "LC-ωPBE-D3(BJ)": 27.0, "CCSD(T)": 39.2, "ωB97M-V in C-PCM": 38.7}, {"member": "acetic acid", "ωB97M-V": 22.1, "PBE0-D3(BJ)": 26.5, "r²SCAN-D4": 17.6, "LC-ωPBE-D3(BJ)": 22.1, "ωB97M-V in C-PCM": 32.8}, {"member": "water, helped by acetic acid", "ωB97M-V": 31.2, "PBE0-D3(BJ)": 32.7, "r²SCAN-D4": 29.7, "LC-ωPBE-D3(BJ)": 35.1, "ωB97M-V in C-PCM": 41.6}]}, {"quantity": "the free energy of the whole reaction with the neutral reagent, between separate molecules with no explicit water at 25 °C, in kJ/mol", "methods_and_checks": ["Each cluster is a free molecule, whose name gives the bond that breaks after a dash, or as atoms 1 and 2 of its SMILES, and one step's rate isn't a film's etch rate. The functionals' values are def2-TZVPD single points by PySCF 2.15.1, in SMD water unless another continuum is named, on B3LYP-D4's structures, which a learned potential proposed, and with B3LYP-D4's vibrations. Any CCSD(T) is Psi4 1.11's DLPNO, with MP2's correction to the basis limit and ωB97M-V's solvation. The separate reactants are the cluster alone, and the etchant with its waters, each at 1 mol/L but for water, which is pure.", "Against eight measured equilibria, ωB97M-V's net reactions are 28 kJ/mol (109%) too favourable for the four in which HF replaces a borate's OH, and 6 (47%) off on average for the rest.", {"for": ["HF"], "about": "Against the NBS tables (Wagman et al., J. Phys. Chem. Ref. Data 11, Suppl. 2, 1982), ωB97M-V in SMD hydrates a lone HF 14 kJ/mol (43%) too weakly, and a water 4 kJ/mol (16%) too strongly, which by itself makes the side with HF too high."}], "members": [{"member": "water", "ωB97M-V": -30.4, "PBE0-D3(BJ)": -28.5, "r²SCAN-D4": -34.3, "LC-ωPBE-D3(BJ)": -26.5, "CCSD(T)": -30.7, "ωB97M-V in C-PCM": -35.9}, {"member": "HF", "ωB97M-V": -42.2, "PBE0-D3(BJ)": -39.2, "r²SCAN-D4": -49.1, "LC-ωPBE-D3(BJ)": -36.0, "CCSD(T)": -45.0, "ωB97M-V in C-PCM": -45.2}, {"member": "H₃PO₄", "ωB97M-V": -6.0, "PBE0-D3(BJ)": -4.5, "r²SCAN-D4": -9.4, "LC-ωPBE-D3(BJ)": -3.5, "CCSD(T)": -8.1, "ωB97M-V in C-PCM": -10.7}, {"member": "H₂SO₄", "ωB97M-V": 19.2, "PBE0-D3(BJ)": 21.3, "r²SCAN-D4": 14.8, "LC-ωPBE-D3(BJ)": 22.8, "CCSD(T)": 17.5, "ωB97M-V in C-PCM": 12.2}, {"member": "HCl", "ωB97M-V": 1.3, "PBE0-D3(BJ)": -0.5, "r²SCAN-D4": -2.5, "LC-ωPBE-D3(BJ)": 4.1, "CCSD(T)": 1.8, "ωB97M-V in C-PCM": 1.1}, {"member": "NH₃", "ωB97M-V": 0.7, "PBE0-D3(BJ)": 0.8, "r²SCAN-D4": 0.3, "LC-ωPBE-D3(BJ)": 0.6, "CCSD(T)": 2.5, "ωB97M-V in C-PCM": 1.6}, {"member": "NH₂OH, by its O", "ωB97M-V": -12.3, "PBE0-D3(BJ)": -8.4, "r²SCAN-D4": -16.9, "LC-ωPBE-D3(BJ)": -5.6, "CCSD(T)": -13.8, "ωB97M-V in C-PCM": -15.4}, {"member": "acetic acid", "ωB97M-V": 9.4, "PBE0-D3(BJ)": 13.4, "r²SCAN-D4": 6.4, "LC-ωPBE-D3(BJ)": 15.4, "CCSD(T)": 7.6, "ωB97M-V in C-PCM": 3.9}], "agreement": {"margin": 4.0, "all methods": {"on_each_member's_sign": {"agree": 4, "disagree": 0, "too_close_to_tell": 4}, "on_each_pair's_order": {"agree": 23, "disagree": 0, "too_close_to_tell": 5}}, "PBE0-D3(BJ) against ωB97M-V": {"on_each_member's_sign": {"agree": 6, "disagree": 0, "too_close_to_tell": 2}, "on_each_pair's_order": {"agree": 25, "disagree": 0, "too_close_to_tell": 3}, "mean_difference": 1.84, "mean_absolute_difference_as_percent_of_the_mean_size": 15.1, "mean_absolute_difference_in_changes_between_members_as_percent_of_their_mean_size": 9.5}, "r²SCAN-D4 against ωB97M-V": {"on_each_member's_sign": {"agree": 6, "disagree": 0, "too_close_to_tell": 2}, "on_each_pair's_order": {"agree": 27, "disagree": 0, "too_close_to_tell": 1}, "mean_difference": -3.8, "mean_absolute_difference_as_percent_of_the_mean_size": 25.0, "mean_absolute_difference_in_changes_between_members_as_percent_of_their_mean_size": 8.4}, "LC-ωPBE-D3(BJ) against ωB97M-V": {"on_each_member's_sign": {"agree": 5, "disagree": 0, "too_close_to_tell": 3}, "on_each_pair's_order": {"agree": 26, "disagree": 0, "too_close_to_tell": 2}, "mean_difference": 3.95, "mean_absolute_difference_as_percent_of_the_mean_size": 26.2, "mean_absolute_difference_in_changes_between_members_as_percent_of_their_mean_size": 11.2}, "CCSD(T) against ωB97M-V": {"on_each_member's_sign": {"agree": 6, "disagree": 0, "too_close_to_tell": 2}, "on_each_pair's_order": {"agree": 27, "disagree": 0, "too_close_to_tell": 1}, "mean_difference": -0.987, "mean_absolute_difference_as_percent_of_the_mean_size": 10.3, "mean_absolute_difference_in_changes_between_members_as_percent_of_their_mean_size": 7.4}, "ωB97M-V in C-PCM against ωB97M-V": {"on_each_member's_sign": {"agree": 5, "disagree": 0, "too_close_to_tell": 3}, "on_each_pair's_order": {"agree": 25, "disagree": 0, "too_close_to_tell": 3}, "mean_difference": -3.51, "mean_absolute_difference_as_percent_of_the_mean_size": 24.6, "mean_absolute_difference_in_changes_between_members_as_percent_of_their_mean_size": 13.4}}}]}